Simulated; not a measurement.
{"formula": "NiPd4Pt", "space_group": "C2/m", "property": "magnetic ground state among collinear orders", "method": {"name": "r²SCAN", "program": "dft", "known_error": "On metals of V to Ni other than oxides and halides in our tests, it told rightly whether a magnet has a net moment or is an antiferromagnet in 82 of 96, made strong magnets' net moments 14% too large on average, and gave moments to 13 of 22 that have no magnetic order. Its competing phases and elements may have used any of our builds. Put on one zero, their energies agreed within 0.13 meV per atom in nine of ten, but about one magnetic run in fifty ended in another state."}, "notes": ["The moments are spins alone, and a site's is that within a sphere whose radius is about 0.4 of its atom's shortest bond.", "A label such as Pd1 counts that element's sites, in the structure's order.", "The values with spin–orbit coupling rest on a further run, with no atom moved and the spins started along c. All the others leave it out.", "Moments that are too large can reverse the polarisation's sign, as they do in iron.", "In our tests r²SCAN made most magnetic metals' net moments too large, a few by over half. A weak moment can be several times too large, and even a large one may not be real."], "caution": "Some of these results are doubtful; see the notes after them.", "values": {"magnetic_order": "ferromagnetic", "kind_of_order_is_decided_in_this_method": true, "net_moment_μB_per_formula_unit": 2.83, "magnetisation_T": 0.38, "site_moments_μB": {"Ni": 1.27, "Pd1": 0.31, "Pd2": 0.36, "Pt": 0.35}, "spin_polarisation_at_fermi_level_percent": -55, "with_spin_orbit": {"sizes_of_spin_moments_μB": {"Ni": 1.25, "Pd": 0.31, "Pt": 0.31}, "net_spin_moment_μB_per_formula_unit": 2.66}, "without_it_on_the_same_k_points": {"sizes_of_spin_moments_μB": {"Ni": 1.27, "Pd": 0.34, "Pt": 0.36}, "net_spin_moment_μB_per_formula_unit": 2.86}, "list_of_orders": [{"order": "parallel spins", "energy_meV_per_magnetic_atom": 0}, {"order": "spins opposed in none of the Ni–Ni pairs at 2.75 Å, none at 4.73 Å and half at 7.17 Å", "energy_meV_per_magnetic_atom": 9.1}, {"order": "spins opposed in none of the Ni–Ni pairs at 2.75 Å, none at 4.73 Å and all at 7.17 Å", "energy_meV_per_magnetic_atom": 17.1}, {"order": "spins opposed in none of the Ni–Ni pairs at 2.75 Å, all at 4.73 Å and all at 7.17 Å", "energy_meV_per_magnetic_atom": 41}, {"order": "spins opposed in all of the Ni–Ni pairs at 2.75 Å, all at 4.73 Å and half at 7.17 Å", "energy_meV_per_magnetic_atom": 70}]}, "structure": {"cell": {"a": 14.082, "b": 2.753, "c": 4.733, "beta": 108.73}, "sites": [["Ni", "2a", 0, 0, 0], ["Pd", "4i", 0.1661, 0, 0.5014], ["Pd", "4i", 0.3392, 0, -0.002], ["Pt", "2d", 0, 0.5, 0.5]], "relaxed_in": "r²SCAN", "starting_structure": "a calculated one from the Alexandria database"}, "ground_state": {"method": "r²SCAN", "program": "dft", "energy_above_hull_meV_per_atom": 19}, "notes_on_the_results": {"notes": ["By their coarse meshes of k-points, the list's energies can be several meV off.", "The polarisation is averaged over about 0.1 eV, and is negative since it favours the minority spin.", "This is the lowest state found from ten collinear starts. The list's distances and energies, per Ni, are from rougher runs with fewer k-points, on the structure relaxed from parallel spins. With the two compared states relaxed and with the full k-points, the best other state of short period (spins opposed in none of the pairs at 2.75 Å, none at 4.73 Å and all at 7.17 Å) lies 17.7 meV per Ni higher. An order that turns over less often, as with two layers up and two down, or unevenly, as with one spin in four, lies closer to parallel spins, at +10.4 meV per Ni with the full k-points, but isn't counted as the best other state. The list leaves out further states, from +56 up."]}}